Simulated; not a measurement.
{"formula": "C20H14SSe", "space_group": "P-1", "property": "Bader charges", "method": {"name": "r²SCAN+rVV10, with Bader's analysis of the density", "program": "our DFT code", "known_error": "In our tests on over 100 crystals, our DFT code's and VASP's mean charges of an element differed by 0.01 e in the median, and by about 0.3 e at most, in perchlorates, where our DFT code's match a calculation with all the electrons."}, "notes": ["Sites are numbered by element in the order of the structure's list, and are given only where an element's atoms differ by 0.05 e or more.", "A Bader charge is not an oxidation state: in a salt it's usually smaller, and in an alloy it also counts how the atoms share the space.", "Our own script averages the atoms' charges, and gives any maximum of the density on a bond between two like atoms of a non-metal or metalloid to those atoms.", "The remaining notes are on the crystal's structure and ground state.", "In a crystal of molecules, the gap in r²SCAN+rVV10 was typically 35 to 45% narrower than by G₀W₀ in our tests."], "values": {"mean_charges_e": {"C": -0.04, "H": 0.04, "Se": 0.21, "S": -0.12}, "charges_of_unlike_sites_e": {"C1": -0.13, "C2": -0.02, "C3": -0.02, "C4": -0.04, "C5": -0.04, "C6": -0.04, "C7": -0.03, "C8": -0.02, "C9": -0.03, "C10": -0.04, "C11": -0.04, "C12": -0.04, "C13": -0.04, "C14": -0.05, "C15": -0.03, "C16": -0.05, "C17": -0.04, "C18": 0.04, "C19": -0.03, "C20": -0.03, "H1": 0.05, "H2": 0.05, "H3": 0.06, "H4": 0.05, "H5": 0.05, "H6": 0.03, "H7": 0.01, "H8": 0.05, "H9": 0.06, "H10": 0.04, "H11": 0.04, "H12": 0.05, "H13": 0.05, "H14": 0.03}, "mean_basin_volumes_Å3": {"C": 10.7, "H": 6.7, "Se": 30.4, "S": 27.4}}, "structure": {"cell": {"a": 8.069, "b": 8.05, "c": 12.824, "alpha": 82.1, "beta": 73.32, "gamma": 67.46}, "sites": [["C", "2i", 0.0183, 0.38, 0.2777], ["C", "2i", 0.0219, 0.2851, 0.707], ["C", "2i", 0.0216, 0.7662, 0.9863], ["C", "2i", 0.0514, 0.3166, 0.1635], ["C", "2i", 0.0595, 0.8449, 0.2683], ["C", "2i", 0.0815, 0.5409, 0.2585], ["C", "2i", 0.0773, 0.7034, 0.881], ["C", "2i", 0.1246, 0.1307, 0.424], ["C", "2i", 0.1621, 0.1896, 0.9544], ["C", "2i", 0.1598, 0.229, 0.3284], ["C", "2i", 0.236, 0.2746, 0.1026], ["C", "2i", 0.2443, 0.8008, 0.2104], ["C", "2i", 0.2662, 0.498, 0.1975], ["C", "2i", 0.2717, -0.0045, 0.4568], ["C", "2i", 0.2921, 0.209, -0.0011], ["C", "2i", 0.3431, 0.1914, 0.2662], ["C", "2i", 0.3484, 0.6261, 0.1744], ["C", "2i", 0.3595, 0.3048, 0.1621], ["C", "2i", 0.4529, 0.9596, 0.3951], ["C", "2i", 0.4897, 0.0592, 0.2996], ["H", "2i", -0.0157, 0.158, 0.4734], ["H", "2i", 0.0214, 0.0187, 0.7048], ["H", "2i", 0.1212, 0.7816, 1.022], ["H", "2i", 0.1653, 0.2502, 0.6609], ["H", "2i", 0.2038, 0.1418, 0.8727], ["H", "2i", 0.2211, 0.6709, 0.8351], ["H", "2i", 0.2488, 0.6377, 0.4288], ["H", "2i", 0.246, 0.9183, 0.532], ["H", "2i", 0.3063, 0.9028, 0.1937], ["H", "2i", 0.4362, 0.1722, 0.9532], ["H", "2i", 0.3688, 0.9654, 0.7483], ["H", "2i", 0.4926, 0.5899, 0.1284], ["H", "2i", 0.4356, 0.1445, 0.5767], ["H", "2i", 0.5024, 0.273, 0.1131], ["Se", "2i", 0.2465, 0.5688, 0.6448], ["S", "2i", 0.2668, 0.4802, 0.4857]], "relaxed_in": "r²SCAN+rVV10", "starting_structure": "a measured one from the Crystallography Open Database"}, "ground_state": {"method": "r²SCAN+rVV10", "program": "our DFT code", "energy_above_hull_meV_per_atom": 175, "magnetic_order": "none"}, "notes_on_the_results": {"notes": ["The remaining notes are on the crystal's structure and ground state.", "Its volume ends 6% smaller than in the measured structure from which it began. The calculation leaves out thermal and zero-point expansion."]}, "run_times": {"this_property": ["Our DFT code, r²SCAN+rVV10 single point with Bader charges (72 atoms, 60 k-points): 52 s on 16 vCPUs (Intel Xeon)."]}}